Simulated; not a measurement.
{"formula": "K4Ti4OI12", "space_group": "Cm", "property": "orbital make-up of the electronic states", "method": {"name": "r²SCAN+U+rVV10 (U = 1.4 eV on Ti), with Löwdin's projections of the states", "program": "our DFT code", "known_error": "In our tests on eleven compounds of Cr to Ni, VASP's U, which acts on other orbitals than our DFT code's, gave the d states 1 to 9 points more of the valence edge, in one made the lowest empty state another band's, and moved the d states' centre up by up to 0.4 eV and the anion's p down by up to 0.6 in the five where those were compared, while another choice of orbitals often changes a share by 10 to 60% of itself."}, "notes": ["Our DFT code projects the states on free atoms' orbitals, made orthogonal by Löwdin's method, and our own script averages over energy, so counts and shares are approximate.", "A shell's centre is the mean energy of the middle 80% of its filled states, over all its element's atoms, and its marks are the means around their 10% and 90% points. Its count includes its share of the bonds, so a formally empty shell has one too.", "What a shell has below the lowest energy that is counted, as in the 2s bands of N, O and F, is left out, so its count can be short.", "Energies are from the valence-band top, and states are counted down to −12 eV, or −17 for K 3p. A shell may have gaps between its marks, so its centre is a mean and needn't be a level. Weight in a distant band can pull a mark far out, and the centre too.", "The U lowers the filled states of the shell that it acts on and raises the empty ones, so these figures depend on its size.", "The shares of the highest filled and the lowest empty state are means over any states that are degenerate with them. Those within 0.3 eV can differ, since a flatter band nearby can outweigh that state.", "The rest of the states lies in shells that aren't named, such as most elements' outer s, or in no orbital, as between the atoms. Most metals' empty p shells aren't projected on, so their neighbours' counts and shares take in part of that weight.", "These states are calculated without spin–orbit coupling, which would split I 5p.", "The remaining notes are on the crystal's structure and ground state.", "In our tests on five chlorides and bromides, the gap in r²SCAN with a U was up to 1.5 eV too narrow.", "r²SCAN+U+rVV10 can choose the wrong magnetic order, or give one to a crystal that really has none.", "A U can give moments to a compound with one d electron that really has none, as it does the metal SrVO₃, and VO₂, whose ions really pair.", "With a U, an order of the d orbitals can distort a crystal far more than it really does."], "caution": "The crystal's structure or ground state is in some doubt; see the notes after the results.", "values": {"filled_shells": {"K 3p": {"electrons_per_atom": 6.0, "centre_eV": -13.9, "lower_mark_eV": -13.9, "upper_mark_eV": -13.9}, "Ti 3d": {"electrons_per_atom": 2.5, "centre_eV": -1.64, "lower_mark_eV": -4.4, "upper_mark_eV": -0.1}, "O 2p": {"electrons_per_atom": 5.0, "centre_eV": -5.18, "lower_mark_eV": -5.8, "upper_mark_eV": -2.9}, "I 5p": {"electrons_per_atom": 5.5, "centre_eV": -2.33, "lower_mark_eV": -3.7, "upper_mark_eV": -1.1}}, "shares_within_0.3_eV_of_the_valence_band_top_percent": {"Ti 3d": 74, "I 5p": 22, "O 2p": 2, "the rest": 1}, "shares_within_0.3_eV_of_the_conduction_band_bottom_percent": {"Ti 3d": 85, "I 5p": 11, "O 2p": 2, "the rest": 2}, "shares_of_the_highest_filled_state_percent": {"Ti 3d": 69, "I 5p": 28, "O 2p": 1, "the rest": 2}, "shares_of_the_lowest_empty_state_percent": {"Ti 3d": 86, "I 5p": 10, "O 2p": 2, "the rest": 3}}, "structure": {"cell": {"a": 19.452, "b": 7.971, "c": 13.704, "beta": 134.72}, "sites": [["K", "2a", 0, 0, 0], ["K", "2a", 0.1644, 0, 0.5299], ["K", "2a", 0.3987, 0, 0.1646], ["K", "2a", 0.7651, 0, 0.3589], ["Ti", "2a", 0.4311, 0, 0.5854], ["Ti", "2a", 0.5523, 0, 0.878], ["Ti", "2a", 0.6174, 0, 0.6514], ["Ti", "2a", 0.7307, 0, 0.9394], ["O", "2a", 0.5868, 0, 0.7681], ["I", "2a", 0.225, 0, 0.3445], ["I", "2a", 0.5209, 0, 0.0554], ["I", "2a", 0.6438, 0, 0.4691], ["I", "2a", 0.9362, 0, 0.1825], ["I", "4b", 0.2002, 0.2518, 0.0568], ["I", "4b", 0.2632, 0.2523, 0.825], ["I", "4b", 0.4068, 0.25, 0.7062], ["I", "4b", 0.4661, 0.2465, 0.4727]], "relaxed_in": "r²SCAN+U+rVV10 (U = 1.4 eV on Ti)", "starting_structure": "a calculated one from the Materials Project"}, "ground_state": {"method": "r²SCAN+U+rVV10", "program": "our DFT code", "energy_above_hull_meV_per_atom": 32, "magnetic_order": "antiferromagnetic"}, "notes_on_the_results": {"notes": ["The highest energy at which K 3p holds most of the states is −13.86 eV, and the next band begins 0.70 eV above that.", "The remaining notes are on the crystal's structure and ground state.", "The crystal's relaxation began in space group I4/m with 21 atoms in the primitive cell, and didn't keep that symmetry.", "Against the structure on which the magnetic orders were first compared, the lowest one's relaxation shifts atoms by up to 0.11 Å.", "The electrons with a U may settle in several states, and this is the lowest that a search found in this cell."]}, "run_times": {"this_property": ["Our DFT code, r²SCAN+U+rVV10 single point with density of states (42 atoms, 3×3×3 k-mesh, 144-point k-mesh for the density of states, spin-polarised): 56 min on 16 vCPUs (AMD EPYC)."]}}